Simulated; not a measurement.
{"series": "Capture at the (-1/-2) level of defects on a site of Mg in rock-salt MgO", "what_changes": "the atom that is put in", "about": "These values are gathered from the members' own records, and the series may have further members that aren't given here. A pair of members is compared in the methods that have both. The methods disagree on it if two put it in opposite orders, each by more than any stated margin, and it's otherwise too close to tell if one is within that margin. Signs are counted likewise. A percentage is null where the mean size is within the margin. Agreement between methods doesn't show that they're right.", "quantities": [{"quantity": "the level above the valence band, in eV", "methods_and_checks": ["DFT, in supercells of 120 to 224 sites, with the screened hybrid HSE06, r²SCAN with 1/ε∞ of exact exchange (DD-r²SCAN), the middle-range hybrid HISS and plain r²SCAN. Each has its own band edges and its own curves, along the line between the two charges' minima. A small v is a vacancy. HSE06's levels passed their lab check, missing 55 measured ones, mostly in Si, Ge and GaN, by 0.13 eV on average (10% of the gap), while HISS's and r²SCAN's failed it. HSE06's differences within a host missed by 0.14 eV, nearly their own mean size, its only three in oxides were about 0.4 eV too shallow, and no gate oxide or silicon nitride was checked."], "members": [{"member": "v_Mg", "HSE06": 1.06, "DD-r²SCAN": 2.18, "HISS": 1.58, "r²SCAN": 0.65}, {"member": "Pd_Mg", "HSE06": 5.82, "DD-r²SCAN": 7.18, "HISS": 6.72, "r²SCAN": 5.07}, {"member": "Pt_Mg", "note": "Its own record has further notes.", "HSE06": 5.5, "DD-r²SCAN": 6.69, "HISS": 6.33, "r²SCAN": 4.69}, {"member": "Hg_Mg", "HSE06": 5.86, "DD-r²SCAN": 7.09, "HISS": 6.65, "r²SCAN": 5.06}], "agreement": {"margin": 0.03, "all methods": {"on_each_member's_sign": {"agree": 4, "disagree": 0}, "on_each_pair's_order": {"agree": 5, "disagree": 1}}, "DD-r²SCAN against HSE06": {"on_each_member's_sign": {"agree": 4, "disagree": 0}, "on_each_pair's_order": {"agree": 5, "disagree": 1}, "mean_difference": 1.22, "mean_absolute_difference_as_percent_of_the_mean_size": 26.9, "mean_absolute_difference_in_changes_between_members_as_percent_of_their_mean_size": 5.2}, "HISS against HSE06": {"on_each_member's_sign": {"agree": 4, "disagree": 0}, "on_each_pair's_order": {"agree": 5, "disagree": 1}, "mean_difference": 0.76, "mean_absolute_difference_as_percent_of_the_mean_size": 16.7, "mean_absolute_difference_in_changes_between_members_as_percent_of_their_mean_size": 8.0}, "r²SCAN against HSE06": {"on_each_member's_sign": {"agree": 4, "disagree": 0}, "on_each_pair's_order": {"agree": 5, "disagree": 0, "too_close_to_tell": 1}, "mean_difference": -0.693, "mean_absolute_difference_as_percent_of_the_mean_size": 15.2, "mean_absolute_difference_in_changes_between_members_as_percent_of_their_mean_size": 8.5}}}, {"quantity": "the mean of the two charges' relaxation energies, in eV", "methods_and_checks": ["DFT, in supercells of 120 to 224 sites, with the screened hybrid HSE06, r²SCAN with 1/ε∞ of exact exchange (DD-r²SCAN), the middle-range hybrid HISS and plain r²SCAN. Each has its own band edges and its own curves, along the line between the two charges' minima. A small v is a vacancy. These missed their lab check: 20 in HSE06, mostly in GaN, were too large by 0.17 eV on average (53% of their mean), as an offset and not a factor, though changes within a host were good to 28%."], "members": [{"member": "v_Mg", "note": "HSE06's and r²SCAN's rest on an extended curve.", "HSE06": 1.13, "DD-r²SCAN": 1.54, "HISS": 1.5, "r²SCAN": 0.55}, {"member": "Pd_Mg", "HSE06": 1.41, "DD-r²SCAN": 1.49, "HISS": 1.47, "r²SCAN": 1.39}, {"member": "Pt_Mg", "note": "Its own record has further notes.", "HSE06": 2.18, "DD-r²SCAN": 2.37, "HISS": 2.36, "r²SCAN": 2.1}, {"member": "Hg_Mg", "HSE06": 1.09, "DD-r²SCAN": 1.21, "HISS": 1.23, "r²SCAN": 1.05}], "agreement": {"margin": 0.03, "all methods": {"on_each_member's_sign": {"agree": 4, "disagree": 0}, "on_each_pair's_order": {"agree": 4, "disagree": 2}}, "DD-r²SCAN against HSE06": {"on_each_member's_sign": {"agree": 4, "disagree": 0}, "on_each_pair's_order": {"agree": 5, "disagree": 1}, "mean_difference": 0.2, "mean_absolute_difference_as_percent_of_the_mean_size": 13.8, "mean_absolute_difference_in_changes_between_members_as_percent_of_their_mean_size": 29.9}, "HISS against HSE06": {"on_each_member's_sign": {"agree": 4, "disagree": 0}, "on_each_pair's_order": {"agree": 5, "disagree": 0, "too_close_to_tell": 1}, "mean_difference": 0.187, "mean_absolute_difference_as_percent_of_the_mean_size": 12.9, "mean_absolute_difference_in_changes_between_members_as_percent_of_their_mean_size": 27.3}, "r²SCAN against HSE06": {"on_each_member's_sign": {"agree": 4, "disagree": 0}, "on_each_pair's_order": {"agree": 5, "disagree": 1}, "mean_difference": -0.18, "mean_absolute_difference_as_percent_of_the_mean_size": 12.4, "mean_absolute_difference_in_changes_between_members_as_percent_of_their_mean_size": 48.5}}}, {"quantity": "the classical barrier to capturing an electron, in eV, where the level is in the gap and the curves give one under 2.5", "methods_and_checks": ["DFT, in supercells of 120 to 224 sites, with the screened hybrid HSE06, r²SCAN with 1/ε∞ of exact exchange (DD-r²SCAN), the middle-range hybrid HISS and plain r²SCAN. Each has its own band edges and its own curves, along the line between the two charges' minima. A small v is a vacancy. These missed their lab check: half of 16 in HSE06 were 0.12 to 2.3 eV where the measured activation energy is under 0.09, so a high one doesn't show that the real capture is slow."], "members": [{"member": "v_Mg", "note": "HSE06's is over 2.5."}, {"member": "Pd_Mg", "HSE06": 0.09, "DD-r²SCAN": 0.0, "HISS": 0.02}, {"member": "Pt_Mg", "note": "Its own record has further notes.", "DD-r²SCAN": 0.04}, {"member": "Hg_Mg", "HSE06": 0.04, "DD-r²SCAN": 0.03, "HISS": 0.0, "r²SCAN": 0.04}]}, {"quantity": "the classical barrier to capturing a hole, in eV, where the level is in the gap and the curves give one under 2.5", "methods_and_checks": ["DFT, in supercells of 120 to 224 sites, with the screened hybrid HSE06, r²SCAN with 1/ε∞ of exact exchange (DD-r²SCAN), the middle-range hybrid HISS and plain r²SCAN. Each has its own band edges and its own curves, along the line between the two charges' minima. A small v is a vacancy. These missed their lab check: half of 16 in HSE06 were 0.12 to 2.3 eV where the measured activation energy is under 0.09, so a high one doesn't show that the real capture is slow."], "members": [{"member": "v_Mg", "note": "HSE06's, DD-r²SCAN's, HISS's and r²SCAN's rest on an extended curve.", "HSE06": 0.01, "HISS": 0.0, "r²SCAN": 0.01}, {"member": "Pd_Mg", "note": "HSE06's is over 2.5."}, {"member": "Pt_Mg", "note": "Its own record has further notes. HSE06's and r²SCAN's rest on an extended curve."}, {"member": "Hg_Mg", "note": "HSE06's is over 2.5."}]}]}